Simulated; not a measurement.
{"material": "amorphous C₆₁B₁₉H₁₂N₈ at 2.647 g/cm³", "nominal_atomic_percent": {"B": 19.0, "C": 61.0, "H": 12.0, "N": 8.0}, "how_its_cells_were_made": "Learned potentials (NEPs) cooled 6 melts of about 109 atoms (starting temperature 4000 K) at 8.8 to 140 K/ps, at the stated density. Of several coolings of each, the amorphous one of lowest energy was annealed by the learned potential PET-MAD. The amorphous ones were 5 from NEP89. VASP, in r²SCAN+rVV10 without spin, then relaxed each glass's atoms at 0 K. Springs hindered gas molecules from forming while it was hot. The density is an input. So fast a quench leaves far more dangling bonds than a real film has, and the composition may really crystallise or unmix.", "remarks": ["Some of these results are doubtful; see the notes after them."], "cell": "Number 2 of 5. One cell's values scatter about the glass's.", "atoms_in_the_cell": {"B": 20, "C": 65, "H": 13, "N": 9}, "structure": {"method": "A learned potential's quench, last relaxed in r²SCAN+rVV10 by our DFT code.", "cubic_cell_side_angstrom": 8.932, "positions_angstrom": {"B": [[2.42, 7.41, 5.92], [0.11, 7.11, 6.17], [1.73, 6.17, 8.92], [6.97, 6.62, 7.11], [5.86, 7.02, 0.23], [7.18, 1.78, 0.83], [8.66, 1.89, 3.02], [3.75, 0.15, 6.5], [5.79, 4.11, 1.85], [4.02, 4.44, 3.38], [1.57, 3.66, 8.24], [6.3, 1.15, 2.79], [4.06, 6.97, 3.17], [3.69, 0.29, 4.12], [3.99, 1.73, 2.02], [7.76, 8.46, 8.73], [2.42, 5.29, 6.8], [4.97, 2.15, 3.4], [2.22, 2.34, 3.42], [5.81, 0.64, 7.98]], "C": [[0.94, 0.39, 6.63], [3.39, 0.13, 8.01], [4.25, 0.34, 1.3], [2.57, 5.88, 1.33], [0.3, 8.55, 0.3], [1.9, 2.95, 5.94], [1.94, 2.99, 0.66], [6.6, 2.79, 5.07], [5.29, 3.33, 8.65], [6.38, 3.19, 0.75], [4.77, 2.02, 8.18], [8.71, 5.75, 3.02], [0.71, 8.79, 4.16], [1.21, 1.53, 2.4], [1.54, 5.29, 4.65], [3.32, 3.08, 1.4], [6.85, 7.16, 3.76], [2.82, 8.91, 5.31], [6.1, 3.8, 7.39], [8.62, 4.14, 1.11], [1.84, 4.74, 2.23], [6.03, 8.1, 4.36], [1.46, 6.63, 4.95], [5.57, 6.54, 6.53], [5.89, 7.55, 1.66], [2.95, 7.14, 2.09], [3.85, 5.36, 0.6], [0.16, 8.25, 1.79], [4.45, 6.45, 7.31], [3.21, 8.25, 1.16], [8.0, 5.15, 1.93], [7.68, 3.53, 0.19], [1.04, 7.93, 7.03], [1.02, 5.21, 3.33], [4.22, 4.03, 0.63], [1.01, 3.96, 1.3], [0.28, 7.44, 4.6], [4.65, 6.24, 8.7], [2.63, 8.28, 8.83], [4.42, 0.73, 8.8], [8.05, 2.77, 5.45], [1.41, 2.14, 4.8], [5.4, 8.81, 2.23], [6.3, 6.63, 2.53], [1.43, 0.65, 5.22], [0.75, 0.99, 8.93], [0.94, 2.81, 7.14], [2.32, 4.37, 5.56], [0.87, 1.37, 7.56], [5.62, 3.02, 6.2], [1.29, 1.73, 0.98], [7.54, 3.51, 7.71], [6.45, 3.94, 4.15], [5.13, 1.81, 6.86], [6.13, 1.53, 4.33], [6.25, 0.32, 5.27], [0.77, 0.2, 2.84], [2.83, 3.75, 2.71], [5.3, 0.41, 6.45], [8.19, 6.75, 3.85], [8.46, 3.12, 6.76], [6.65, 5.38, 1.93], [8.91, 2.36, 4.48], [1.33, 7.64, 8.48], [4.77, 8.29, 3.58]], "H": [[6.37, 4.89, 4.67], [8.03, 8.19, 2.02], [3.32, 4.23, 5.17], [5.42, 6.7, 5.48], [7.89, 5.5, 5.68], [2.84, 2.5, 6.29], [7.28, 0.33, 5.65], [7.33, 3.96, 3.54], [6.02, 4.87, 7.2], [4.74, 3.51, 5.77], [2.13, 7.42, 2.76], [0.51, 7.25, 1.9], [4.9, 5.77, 4.56]], "N": [[7.01, 7.29, 8.36], [5.28, 3.66, 3.29], [4.17, 5.75, 3.86], [7.56, 1.63, 2.2], [3.21, 6.48, 6.7], [1.73, 5.06, 7.98], [8.11, 6.08, 6.48], [7.02, 0.74, 8.76], [3.52, 1.57, 3.45]]}}, "density": {"method": "It's an input.", "g_per_cm3": 2.65}, "pressure": {"method": "The static pressure at that density, in r²SCAN+rVV10 by our DFT code.", "known_error": "It was within 1.5 GPa of VASP's in 19 films. It depends on the quench, and isn't a prediction of a deposited film's stress.", "caution": "Some of these results are doubtful; see the notes after them.", "gpa": 17.3, "notes_on_the_results": {"caution": ["At this density the quenched network is strongly compressed, so the values below aren't those of a film that is free of stress."]}}, "thermal_conductivity": {"method": "Calculated by the harmonic theory of Allen and Feldman, in r²SCAN+rVV10 without spin, by our plane-wave PAW DFT code. That relaxed the cell's atoms again at its volume, to 0.003 eV/Å, and found its force constants by perturbation theory, at 500 eV and the k-point (¼, ¼, ¼). They were interpolated to 4×4×4 wavevectors. The long-ranged forces of the Born charges are left out in this cell, where the filled and empty levels at that k-point, which may be a defect's, lie within 0.5 eV, and the levels there are smeared by 0.05 eV. A mode's diffusivity sums its couplings to the others by the heat flux, and we gave that sum's delta function a Gaussian's standard deviation of 2.8 meV, which is four spacings of the lower half of the modes. The modes have Bose–Einstein statistics, and the structure is frozen at every temperature. Anharmonicity, the long free paths of sound waves, any electrons' heat and a film's interfaces are left out.", "known_error": "It failed its check, and can read far too low. For 17 films of silicon nitride, silicon and carbon at room temperature, it gave a median 0.7 of the measured value, and 0.4 to 1.0 for eight in ten. It told them apart no better than one constant does. Hydrogenated silicon came out at a third of the measured value, and a bulk diamond-like carbon at under a tenth. Three carbon films read 0.8 to 1.5 at room temperature, and 0.4 to 0.9 at 100 K.", "cautions": ["Some of these results are doubtful; see the notes after them."], "at_300_k_w_per_m_k": 1.74, "along_x_y_and_z_at_300_k_w_per_m_k": [1.53, 1.64, 2.06], "by_temperature_w_per_m_k": {"100 K": 0.414, "150 K": 0.773, "200 K": 1.13, "250 K": 1.46, "300 K": 1.74, "400 K": 2.17, "500 K": 2.45, "600 K": 2.64}, "notes_on_the_results": {"cautions": ["In this cell, halving or doubling the Gaussian changes the value at 100 K by 24%."]}}, "notes_on_the_results": {"remarks": ["1 of the 6 melts ended with crystallites or stacked layers, and is left out."]}, "run_times": ["r²SCAN+rVV10 relaxation, perturbation theory and Allen–Feldman sums in our DFT code (107 atoms): 327 s on 16 vCPUs (AMD EPYC)."]}